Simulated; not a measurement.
{"formula": "V14WRu", "space_group": "Cmmm", "property": "Mössbauer parameters", "of": {"nucleus": "99Ru"}, "method": {"name": "r²SCAN", "program": "dft", "known_error": "In our tests its isomer shifts missed 11 measured ones by 0.06 mm/s on average, of a range of 1.9."}, "notes": ["The parameters are for atoms at rest. Velocities are for the γ ray of 89.4 keV. The coupling is eQVzz, for the excited level's tabulated quadrupole moment Q of +231 mb (Stone, IAEA, INDC(NDS)-0833, 2021).", "The hyperfine field rests on the calculated magnetic order, leaves out its orbital and dipolar parts, which can be as large, and isn't given as a value. In our tests on two oxides, with parallel spins, it was 0.9 and 2.9 times the measured one.", "The isomer shift is against Ru metal, from the density at the nucleus by a straight line that is fitted to the measured shifts of 11 sites. Four of those are complex ions, which we calculated in salts of our own choice. We haven't compared this nucleus's calculated couplings with measured ones.", "Spin–orbit coupling is left out, which can move the gradients at and beside W. In our tests it moved some heavy elements' by next to nothing, and Bi's in Bi₂Se₃ by over half.", "The gradients are those of the magnetic state, whose order, uneven filling of the orbitals or slight distortion can give a site a gradient or an asymmetry that the structure's symmetry forbids."], "caution": "Some of these results are doubtful; see the notes after them.", "structure": {"cell": {"a": 5.994, "b": 8.466, "c": 8.453}, "sites": [["V", "2a", 0, 0, 0], ["V", "2b", 0.5, 0, 0], ["V", "4e", 0.25, 0.25, 0], ["V", "4f", 0.25, 0.25, 0.5], ["V", "8n", 0, 0.2514, 0.2434], ["V", "8o", 0.2486, 0, 0.2483], ["W", "2c", 0.5, 0, 0.5], ["Ru", "2d", 0, 0, 0.5]], "relaxed_in": "r²SCAN", "starting_structure": "a calculated one from the Alexandria database"}, "values": {"sites": {"Ru": {"isomer_shift_mm_per_s": 0.23, "quadrupole_coupling_mm_per_s": -0.12, "Vzz_1e21_V_per_m2": -1.52, "asymmetry": 0.76, "Vzz_axis": "along a", "contact_hyperfine_field_T": null}}}, "ground_state": {"method": "r²SCAN", "program": "dft", "energy_above_hull_meV_per_atom": 12, "magnetic_order": "antiferromagnetic", "kind_of_order_is_decided_in_this_method": false}, "notes_on_the_results": {"notes": ["At Ru, a coarser mesh of k-points changes the quadrupole coupling by 0.01 mm/s.", "At Ru the calculation gives a contact hyperfine field of zero.", "By Löwdin's projections, Ru's d orbitals hold 7.35 electrons, and dxy + dx²−y² − (dxz + dyz)/2 − dz² is +0.02, with z along the axis of Vzz. These counts move charge from anions to cations, so they compare only between sites with like neighbours, and to about 0.03 electron. A positive imbalance makes Vzz more positive, but uneven p orbitals, which aren't counted, often outweigh it.", "The remaining notes are on the crystal's structure and ground state.", "The magnetic order is undecided, since the lowest states are too close to rank with confidence. Only some starts reach its moments, and DFT often gives such a metal moments that the real one lacks, so this one's may not be real."]}, "run_times": {"this_property": ["r²SCAN single point with electric field gradients, 2 runs (32 atoms, spin-polarised): 7.4 min (128 k-points) and 15 min (240 k-points) on 16 vCPUs (AMD EPYC).", "r²SCAN single point (32 atoms, 480 k-points, spin-polarised): 69 min on 16 vCPUs (AMD EPYC).", "Together these used 24 vCPU-hours."]}}